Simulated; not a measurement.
{"formula": "AgAlGeSe4", "space_group": "I-4", "property": "phonon spectrum", "method": {"name": "harmonic phonons by finite displacements in r²SCAN+rVV10", "program": "The DFT code for the forces and phonopy 4.13 for the interpolation, with our own scripts for the force constants and sums", "known_error": "In our tests of r²SCAN on insulators without moments, the highest optical frequency at Γ, without any longitudinal shift, was typically 1.3% from the measured one (91 crystals) and the entropy at 298 K 1.2% (62), with nine in ten within about 6 and 4%, but one soft polar mode was 30% too low."}, "notes": ["The force constants are from frozen waves at 4 distinct wavevectors, on a superlattice that is at least 11 Å across.", "The LO–TO splitting is from Born charges and ε∞ found by perturbation theory with r²SCAN.", "The optical frequencies at Γ are without the shift of the longitudinal modes.", "The sums over the modes are given whether or not the crystal survives to each temperature, and leave out anharmonicity and thermal expansion.", "An instability between the calculated wavevectors could be missed, as could a weak one to a uniform strain.", "The Debye temperature is that of a Debye spectrum with the same mean frequency, and can lie far from the usual one, which rests on the sound waves.", "The dispersion's lines are in the reciprocal axes of the conventional cell, and run from Γ up to the wave that doubles the primitive cell. A point with * is interpolated, which is least sure for the lowest branches, and can make a real mode imaginary. At ζ = 0 the longitudinal modes have their shift for that direction.", "Wavevectors q are in the reciprocal axes of the conventional cell.", "The remaining notes are on the crystal's structure and ground state.", "r²SCAN+rVV10 puts Cu's and Ag's filled d levels too high, so such a compound's gap is typically 0.6 to 1.1 eV too narrow, and can close."], "structure": {"cell": {"a": 5.79, "c": 10.365}, "sites": [["Ag", "2a", 0, 0, 0], ["Al", "2c", 0, 0.5, 0.25], ["Ge", "2b", 0, 0, 0.5], ["Se", "8g", 0.223, 0.2377, 0.6389]], "relaxed_in": "r²SCAN+rVV10", "starting_structure": "a calculated one, made by putting other elements into a structure from the Materials Project or the Crystallography Open Database and relaxing it with the learned potential PET-OMat"}, "values": {"has_imaginary_modes": false, "highest_frequency_cm-1": 383, "optical_frequencies_at_gamma_cm-1": [50, 50, 67, 114, 114, 134, 135, 151, 151, 167, 178, 212, 266, 266, 276, 304, 365, 365], "highest_longitudinal_frequency_at_gamma_cm-1": 383, "frequencies_at_zone_boundary_cm-1": {"q = (1/2, 0, 1/2)": [37, 45, 54, 62, 67, 86, 94, 107, 130, 133, 135, 154, 170, 183, 205, 271, 272, 283, 304, 373, 379], "q = (1/2, 1/2, 0)": [40, 45, 49, 55, 65, 76, 87, 99, 136, 144, 147, 152, 163, 192, 205, 264, 278, 283, 307, 370, 381], "q = (0, 0, 1)": [40, 40, 56, 75, 75, 90, 92, 92, 110, 143, 149, 149, 155, 184, 205, 269, 269, 294, 322, 379, 379]}, "dispersion_cm-1": {"(ζ, 0, 0)": {"ζ = 0": [0, 0, 0, 50, 51, 67, 114, 115, 134, 135, 151, 154, 167, 178, 212, 266, 276, 277, 304, 365, 383], "ζ = 1/4*": [29, 31, 45, 50, 59, 69, 104, 110, 132, 135, 143, 155, 170, 180, 209, 268, 275, 278, 303, 368, 381], "ζ = 1/2*": [42, 50, 53, 60, 70, 79, 91, 105, 131, 134, 134, 156, 169, 184, 205, 271, 274, 280, 305, 373, 379], "ζ = 3/4*": [43, 48, 56, 68, 70, 86, 90, 100, 121, 139, 143, 151, 162, 185, 204, 270, 272, 288, 315, 376, 379], "ζ = 1": [40, 40, 56, 75, 75, 90, 92, 92, 110, 143, 149, 149, 155, 184, 205, 269, 269, 294, 322, 379, 379]}, "(ζ, ζ, 0)": {"ζ = 0": [0, 0, 0, 50, 51, 67, 114, 115, 134, 135, 151, 154, 167, 178, 212, 266, 276, 277, 304, 365, 383], "ζ = 1/8*": [20, 24, 34, 51, 54, 68, 109, 112, 133, 135, 150, 151, 170, 179, 211, 267, 276, 278, 304, 367, 382], "ζ = 1/4*": [36, 42, 49, 54, 65, 70, 97, 103, 131, 135, 148, 149, 172, 183, 209, 267, 277, 279, 303, 370, 380], "ζ = 3/8*": [42, 45, 51, 55, 68, 75, 89, 98, 134, 139, 147, 149, 169, 188, 206, 265, 278, 281, 306, 371, 380], "ζ = 1/2": [40, 45, 49, 55, 65, 76, 87, 99, 136, 144, 147, 152, 163, 192, 205, 264, 278, 283, 307, 370, 381]}, "(0, 0, ζ)": {"ζ = 0": [0, 0, 0, 50, 50, 67, 114, 114, 135, 137, 151, 151, 173, 178, 212, 266, 266, 291, 322, 365, 365], "ζ = 1/4*": [17, 17, 29, 52, 52, 68, 112, 112, 129, 140, 151, 151, 169, 179, 211, 267, 267, 291, 322, 367, 367], "ζ = 1/2*": [31, 31, 50, 58, 58, 72, 106, 106, 121, 142, 150, 150, 163, 182, 209, 268, 268, 292, 322, 372, 372], "ζ = 3/4*": [38, 38, 56, 68, 68, 84, 98, 98, 113, 143, 150, 150, 157, 183, 206, 269, 269, 293, 322, 377, 377], "ζ = 1": [40, 40, 56, 75, 75, 90, 92, 92, 110, 143, 149, 149, 155, 184, 205, 269, 269, 294, 322, 379, 379]}}, "density_of_states": {"bin_width_cm-1": 20, "percent_of_modes": [0, 3, 14, 9, 7, 4, 10, 9, 5, 5, 5, 0, 0, 10, 4, 5, 0, 0, 9, 1]}, "mean_frequency_cm-1": 168, "mean_frequency_by_element_cm-1": {"Ag": 78, "Al": 305, "Ge": 201, "Se": 149}, "debye_temperature_of_the_mean_frequency_K": 323, "widest_gap_cm-1": 52, "branch_groups": [{"branches": 14, "range_cm-1": [0, 192], "kinetic_energy_percent": {"Se": 66, "Ag": 21}}, {"branches": 1, "range_cm-1": [203, 212], "kinetic_energy_percent": {"Se": 98}}, {"branches": 3, "range_cm-1": [264, 294], "kinetic_energy_percent": {"Ge": 55, "Se": 43}}, {"branches": 1, "range_cm-1": [303, 322], "kinetic_energy_percent": {"Al": 74, "Se": 19}}, {"branches": 2, "range_cm-1": [365, 383], "kinetic_energy_percent": {"Al": 82, "Se": 16}}], "zero_point_energy_meV_per_atom": 31.3, "vibrational_free_energy_meV_per_atom": {"50 K": 30, "100 K": 25, "200 K": 3, "298 K": -30, "600 K": -174, "1000 K": -423}, "vibrational_entropy_J_per_K_mol_atoms": {"50 K": 5.9, "100 K": 14.5, "200 K": 27.7, "298 K": 36.6, "600 K": 53.4, "1000 K": 66.0}, "isochoric_heat_capacity_J_per_K_mol_atoms": {"50 K": 9.0, "100 K": 15.9, "200 K": 21.5, "298 K": 23.2, "600 K": 24.5, "1000 K": 24.8}, "isochoric_specific_heat_at_298_K_J_per_g_K": 0.31, "mean_on_site_force_constant_N_per_m": {"Ag": 53, "Al": 166, "Ge": 213, "Se": 132}, "rms_displacement_along_one_axis_at_298_K_Å": {"Ag": 0.153, "Al": 0.114, "Ge": 0.102, "Se": 0.114}, "rms_displacement_along_one_axis_at_0_K_Å": {"Ag": 0.051, "Al": 0.054, "Ge": 0.042, "Se": 0.045}, "rms_displacement_by_axis_at_298_K_Å": {"Ag": {"c": 0.156, "perpendicular to c": 0.151}, "Al": {"c": 0.108, "perpendicular to c": 0.117}, "Ge": {"c": 0.103, "perpendicular to c": 0.101}, "Se": {"c": 0.116, "perpendicular to c": 0.113}}}, "ground_state": {"method": "r²SCAN+rVV10", "program": "dft", "energy_above_hull_meV_per_atom": 0, "magnetic_order": "none"}, "notes_on_the_results": {"notes": ["The zone's boundary is listed only where a wave doubles the cell. The softest mode there has 52% of its kinetic energy on Se, 33% on Ag and 10% on Ge. Ag moves furthest."]}, "run_times": {"this_property": ["r²SCAN+rVV10 single point, 13 runs (7 atoms, 128 k-points): 15 to 25 s each on 4 vCPUs (AMD EPYC), summing to 4.8 min.", "r²SCAN+rVV10 single point, 38 runs (14 atoms, 64 k-points): 12 to 22 s each on 16 vCPUs (AMD EPYC), summing to 9.8 min.", "r²SCAN DFPT permittivity and Born charges with their ground state (7 atoms, 5×5×5 k-mesh, further k-points of its own for the field's response): 2.6 min on 4 vCPUs (Intel Xeon Platinum 8488C).", "phonopy, phonon spectrum and thermal properties from given force constants (7 atoms): 2 s on 4 vCPUs (AMD EPYC).", "phonopy, phonon density of states from given force constants (7 atoms): 2 s on 4 vCPUs (AMD EPYC).", "phonopy, phonon dispersion from given force constants (7 atoms): 2 s on 4 vCPUs (AMD EPYC).", "Together these used 3.1 vCPU-hours."]}}